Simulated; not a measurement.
{"formula": "AgZrTeO6", "space_group": "C2/c", "property": "band gap and magnetic moments under pressure", "method": {"name": "r²SCAN, from cells of slightly less and more volume with the shape and atoms relaxed, at 0 K", "program": "dft", "known_error": "In our tests of r²SCAN on nine mostly stiff crystals without moments, the gap's dE/d ln V was on average 1.0 eV from the measured one and its dE/dP 7 meV per GPa, though a soft crystal's error per GPa can be many times that, and those tests say nothing of a magnet's slopes."}, "notes": ["The slopes leave out spin–orbit coupling, which can change them.", "The remaining notes are on the crystal's structure and ground state.", "r²SCAN can choose the wrong magnetic order, or give one to a crystal that really has none."], "caution": "Some of these results are doubtful; see the notes after them.", "values": {"gap_slope_with_pressure_meV_per_GPa": 7.0, "gap_slope_with_log_volume_eV": -0.42, "least_direct_gap_slope_with_log_volume_eV": -0.84, "log_moment_slope_with_log_volume": 0.01, "hydrostatic_bulk_modulus_GPa": 60.0}, "structure": {"cell": {"a": 5.179, "b": 9.849, "c": 9.486, "beta": 91.47}, "sites": [["Ag", "4a", 0, 0, 0], ["Zr", "4e", 0, 0.2993, 0.25], ["Te", "4e", 0, 0.6226, 0.25], ["O", "8f", 0.1525, 0.4736, 0.3567], ["O", "8f", 0.1775, 0.2444, 0.86], ["O", "8f", 0.1983, 0.1405, 0.3674]], "relaxed_in": "r²SCAN", "starting_structure": "a calculated one from the Alexandria database"}, "ground_state": {"method": "r²SCAN", "program": "dft", "energy_above_hull_meV_per_atom": 87, "band_gap_eV": 0.64, "band_gap_with_spin_orbit_eV": 0.64, "magnetic_order": "antiferromagnetic"}, "notes_on_the_results": {"notes": ["With 2% less and more volume (steps of 0.02 in ln V), and the shape and atoms relaxed, in the same magnetic order, the pressure changes by +1.29 and −1.11 GPa, which is a bulk modulus of 60.0 GPa. Each 1% of volume changes a by −0.03%, b by 0.31% and c by 0.73%, and the angles too.", "The r²SCAN gap changes by +8 meV when squeezed and by −8 meV when stretched, so dE/d ln V is −0.42 eV and dE/dP is 7.0 meV per GPa.", "The least direct gap changes by +17 meV when squeezed and by −17 meV when stretched, so its dE/d ln V is −0.84 eV and its dE/dP is 14.0 meV per GPa.", "The integral of the spin density's size, which is 0.11 μB per atom, changes by −0.03% when squeezed and by +0.02% when stretched, so d ln m/d ln V is 0.01.", "A slope of under 1 eV in the volume is within the method's error, so even its sign is unsure.", "The remaining notes are on the crystal's structure and ground state.", "The crystal's relaxation began in space group P-31c with 18 atoms in the primitive cell, and didn't keep that symmetry.", "Against the structure on which the magnetic orders were first compared, the lowest one's relaxation strains the crystal by up to 5.1% and shifts atoms by up to 0.53 Å.", "Without a U, the gap in r²SCAN of a compound with moments on an open d shell can be several times too narrow."]}, "run_times": {"this_property": ["r²SCAN relaxation in a fixed cell, 7 runs (36 atoms, 84 k-points, spin-polarised): from 51 s to 3.2 min (both of those: 4 steps) on 16 vCPUs, summing to 11 min.", "r²SCAN single point with band energies, 3 runs (36 atoms, 84 k-points, bands at 73 k-points, spin-polarised): 55 to 80 s each on 16 vCPUs, summing to 3.4 min.", "Together these used 3.7 vCPU-hours."]}}